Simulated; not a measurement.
{"formula": "MnICl", "space_group": "P2_1/c", "property": "band gap", "method": {"name": "HSE06, without phonons or spin–orbit coupling, but for the values that name the coupling", "program": "dft", "known_error": "We have no test on such magnets, and in our tests on 44 magnetic insulators of 3d metals HSE06 missed the measured gap by 0.7 eV on average."}, "notes": ["Whether the gap is direct is judged in the zone of the magnetic cell, which is twice as large as the crystal's primitive cell and folds its bands.", "Excitations within a partly filled d shell can absorb light far below this gap.", "That is with the moments along c, and is only an estimate, since a magnet's band edges may be other states in the two methods.", "The remaining notes are on the crystal's structure and ground state.", "r²SCAN+U+rVV10 can choose the wrong magnetic order, or give one to a crystal that really has none."], "values": {"band_gap_eV": 3.71, "gap_type": "indirect, but nearly direct", "least_direct_gap_eV": 3.73, "band_gap_with_spin_orbit_eV": 3.63, "sizes_of_the_largest_moments_within_atomic_spheres_μB": {"Mn": 4.5}}, "structure": {"cell": {"a": 6.739, "b": 7.774, "c": 6.783, "beta": 96.7}, "sites": [["Mn", "4e", 0.0067, 0.1255, 0.2403], ["I", "4e", 0.2687, 0.1141, 0.6127], ["Cl", "4e", 0.1886, 0.6325, 0.6064]], "relaxed_in": "r²SCAN+U+rVV10 (U = 1.7 eV on Mn)", "starting_structure": "a calculated one from the Alexandria database"}, "ground_state": {"method": "r²SCAN+U+rVV10", "program": "dft", "energy_above_hull_meV_per_atom": 19, "band_gap_eV": 3.17, "band_gap_with_spin_orbit_eV": 3.09, "magnetic_order": "antiferromagnetic"}, "notes_on_the_results": {"notes": ["The gap with spin–orbit coupling is HSE06's, less the 0.08 eV that the coupling takes from the gap in r²SCAN+U+rVV10 on this structure."]}, "run_times": {"this_property": ["HSE06 single point with band energies (24 atoms, 12 k-points, bands at 8 k-points, spin-polarised): 80 s on 32 vCPUs (Intel Xeon)."]}}